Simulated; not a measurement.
{"formula": "NiI2", "space_group": "R-3m", "property": "relaxed structure and ground state", "method": {"name": "RPBE", "program": "dft", "in_general": "The crystal is relaxed with density functional theory in a plane-wave PAW code, using RPBE, a GGA functional, with spin. DFT starts from a learned potential's guess (PET-MAD or PET-OMat) where that lies near the starting structure, and from the starting structure too where the guess goes far. A few collinear magnetic orders are tried wherever a moment survives, and the relaxation keeps the starting symmetry unless such an order lowers it. All this is at 0 K, for perfectly ordered crystals, without zero-point energy, spin–orbit coupling, a Hubbard U or long-range dispersion forces.", "caveats": ["Spin–orbit coupling, which is left out, may narrow this gap. In our tests on 207 iodides, pooled over methods from PBE and r²SCAN to hybrids and G₀W₀, it took 0.2 eV off the gap in the median, and up to 0.5."]}, "caution": "Some of these results are doubtful; see the notes after them.", "structure": {"cell": {"a": 4.036, "c": 25.526}, "sites": [["Ni", "3a", 0, 0, 0], ["I", "6c", 0, 0, 0.2736]], "relaxed_in": "RPBE", "starting_structure": "a calculated one from the Materials Project", "before_relaxation": {"space_group": "R-3m", "cell": {"a": 3.955, "c": 21.024}, "sites": [["Ni", "3a", 0, 0, 0], ["I", "6c", 0, 0, 0.2605]]}}, "values": {"volume_Å3_per_atom": 40.01, "density_g_per_cm3": 4.32, "formation_energy_eV_per_atom": -0.121, "band_gap_eV": 0.59, "least_direct_gap_eV": 0.72, "magnetic_order": "antiferromagnetic", "net_spin_moment_μB_per_formula_unit": 0.0, "largest_atomic_spin_moment_μB": 1.31}, "notes_on_the_results": {"notes": ["Relaxed NiI₂: space group R-3m, 3 atoms in the primitive cell, 40.01 Å³ per atom, 4.32 g/cm³", "Neighbours: Ni has 6 I at 2.79 Å [NiI₆ octahedron]. I has 3 Ni at 2.79 Å.", "The strongest bonds, judged by their lengths, form layers, and the shortest contact between those is I–I at 5.93 Å.", "Formation energy: −0.121 eV per atom, from ferromagnetic fcc Ni (space group Fm-3m) and solid I₂ (space group Cmce).", "Magnetism: undecided, since the lowest states are too close to rank with confidence. One has a net moment of 2.0 μB per formula unit, and the results here are for another, which is antiferromagnetic, with no net moment. Spins are parallel out to 8.07 Å, and opposed in all of the Ni–Ni pairs at 8.82 Å and in all at 9.70 Å. The spins form alternating (001) layers, 8.5 Å apart. The moments within atomic spheres, whose radii are about 0.4 of each atom's shortest bond and so grow with it, are Ni ±1.31, I ±0.22 μB.", "This is the lowest state found from 11 collinear starts. On the structure relaxed from parallel spins, rougher runs with fewer k-points give the states these energies in meV per Ni, by the share of Ni–Ni pairs that are opposed: this order (none at 4.04 Å, none at 6.99 Å and all at 8.87 Å), −0.4; none at 4.04 Å, none at 6.99 Å and half at 8.87 Å, −0.2; parallel, 0; 2/3 at 4.04 Å, 1/3 at 6.99 Å and 1/3 at 8.87 Å, +9.2. With each relaxed and with the full k-points, this state lies 0.4 meV per Ni below parallel spins. The list leaves out further states, from +32 up.", "By our own fit to the orders' energies, the couplings compete. So a non-collinear order, which this search leaves out, is likely to be lower.", "Band gap (RPBE): 0.59 eV, indirect. The least direct gap is 0.72 eV. That is in the zone of the magnetic cell, which is twice as large as the crystal's primitive cell and folds its bands. Spin–orbit coupling, which is left out, may narrow this gap. In our tests on 207 iodides, pooled over methods from PBE and r²SCAN to hybrids and G₀W₀, it took 0.2 eV off the gap in the median, and up to 0.5."], "on_the_method": {"caveats": ["Its layers, chains or molecules are all but unbound in this functional, so its volume probably depends on where the relaxation stopped."]}}, "run_times": {"this_calculation": ["RPBE single point, 17 runs: from 1 s (3 atoms, 100 k-points, light settings) to 47 s (6 atoms, 128 k-points, spin-polarised, light settings) on 4 vCPUs, summing to 3.6 min.", "RPBE relaxation, 3 runs (3 atoms, spin-polarised): from 18 s (392 k-points, 4 steps) to 58 s (242 k-points, 17 steps) on 4 vCPUs (AMD EPYC), summing to 98 s.", "RPBE relaxation (6 atoms, 196 k-points, spin-polarised, 6 steps): 22 s on 16 vCPUs (Intel Xeon).", "RPBE single point with band energies, 2 runs (6 atoms, 196 k-points, spin-polarised): 12 s (bands at 23 k-points) and 47 s (bands at 73 k-points) on 4 vCPUs (AMD EPYC).", "Together these used 31 vCPU-minutes."]}}